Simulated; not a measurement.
{"formula": "Cr2AlC", "space_group": "R3m", "property": "phonon spectrum", "method": {"name": "harmonic phonons by finite displacements in r²SCAN", "program": "The DFT code for the forces and phonopy 4.13 for the interpolation, with our own scripts for the force constants and sums", "known_error": "In our tests on crystals that r²SCAN makes magnetic metals, the highest optical frequency at Γ, without any longitudinal shift, was typically 4% from the measured one and at worst 19% (12 crystals), but it gave a stable ferromagnet (hcp Co) a large imaginary mode in two programs."}, "notes": ["The force constants are from frozen waves at 14 distinct wavevectors, on a superlattice that is at least 11 Å across.", "Its magnetic state has less symmetry than its space group, as has any distortion that comes with it, which can split modes, and where it makes two kinds of one named point, the softer is listed.", "The electrons are smeared by 0.15 eV, which weakens any anomaly that comes from the Fermi surface.", "The sums over the modes are given whether or not the crystal survives to each temperature, and leave out anharmonicity, thermal expansion, the electrons' part and the spins' part.", "The k-points can move a metal's low modes far: in our tests a denser mesh raised one by half in one metal, and made a large imaginary one real in another.", "The spectrum is that of this magnetic state, and weak moments that the real metal lacks could hide an instability.", "An instability that the Fermi surface causes between the calculated wavevectors could be missed, as could a weak one to a uniform strain.", "The Debye temperature is that of a Debye spectrum with the same mean frequency, and can lie far from the usual one, which rests on the sound waves.", "The dispersion's lines are in the reciprocal axes of the conventional cell, and run from Γ up to the wave that doubles the primitive cell. A point with * is interpolated, which is least sure for the lowest branches, and can make a real mode imaginary. The moments make some equivalent directions unlike. Each line is only one of those, and its indices don't say which.", "Wavevectors q are in the reciprocal axes of the conventional cell.", "The remaining notes are on the crystal's structure and ground state.", "r²SCAN puts the magnetic metals Cr, Fe and Co too low in energy beside many of their compounds, so one that has been made can seem unstable, most of all where that element is among its competing phases.", "r²SCAN can give a metal moments that are too large, or that the real one lacks, and can choose the wrong order."], "caution": "The crystal's structure or ground state is in some doubt; see the notes after the results.", "values": {"has_imaginary_modes": false, "highest_frequency_cm-1": 705, "optical_frequencies_at_gamma_cm-1": [176, 188, 237, 248, 330, 348, 565, 638, 664], "frequencies_at_zone_boundary_cm-1": {"q = (0, 0, 3/2)": [91, 102, 147, 153, 172, 220, 241, 269, 393, 567, 639, 663], "q = (0, 1/2, 1)": [197, 215, 245, 253, 257, 292, 309, 351, 379, 595, 668, 668], "q = (1/2, 0, 1/2)": [206, 212, 227, 260, 263, 287, 327, 361, 365, 595, 667, 680]}, "dispersion_cm-1": {"(ζ, 0, 0)": {"ζ = 0": [0, 0, 0, 176, 188, 237, 248, 330, 348, 565, 638, 664], "ζ = 3/8*": [188, 197, 229, 253, 256, 273, 312, 343, 371, 593, 657, 670], "ζ = 3/4": [159, 166, 187, 200, 256, 281, 284, 309, 368, 591, 626, 671], "ζ = 9/8*": [105, 112, 157, 169, 196, 246, 247, 301, 377, 575, 627, 668], "ζ = 3/2": [197, 215, 245, 253, 257, 292, 309, 351, 379, 595, 668, 668]}, "(ζ, ζ, 0)": {"ζ = 0": [0, 0, 0, 176, 188, 237, 248, 330, 348, 565, 638, 664], "ζ = 1/6*": [161, 184, 225, 241, 249, 269, 287, 336, 356, 592, 634, 691], "ζ = 1/4*": [208, 239, 248, 266, 269, 294, 328, 337, 361, 595, 653, 703], "ζ = 1/3*": [228, 241, 256, 280, 298, 317, 320, 331, 365, 589, 659, 690], "ζ = 1/2": [206, 229, 234, 255, 277, 298, 335, 358, 369, 567, 640, 696]}, "(0, 0, ζ)": {"ζ = 0": [0, 0, 0, 176, 188, 237, 248, 330, 348, 565, 638, 664], "ζ = 3/8*": [30, 33, 53, 173, 185, 238, 247, 313, 362, 565, 638, 664], "ζ = 3/4*": [58, 64, 104, 165, 175, 239, 244, 290, 378, 566, 639, 664], "ζ = 9/8*": [81, 90, 147, 153, 163, 233, 240, 273, 389, 567, 639, 663], "ζ = 3/2": [91, 102, 147, 153, 172, 220, 241, 269, 393, 567, 639, 663]}}, "density_of_states": {"bin_width_cm-1": 40, "percent_of_modes": [0, 0, 1, 3, 7, 14, 18, 11, 14, 5, 0, 0, 0, 0, 8, 4, 7, 6]}, "mean_frequency_cm-1": 358, "mean_frequency_by_element_cm-1": {"Cr": 274, "Al": 277, "C": 606}, "debye_temperature_of_the_mean_frequency_K": 687, "widest_gap_cm-1": 172, "branch_groups": [{"branches": 9, "range_cm-1": [0, 393], "kinetic_energy_percent": {"Cr": 64, "Al": 33}}, {"branches": 1, "range_cm-1": [565, 601], "kinetic_energy_percent": {"C": 90, "Cr": 10}}, {"branches": 2, "range_cm-1": [620, 705], "kinetic_energy_percent": {"C": 94}}], "zero_point_energy_meV_per_atom": 66.6, "vibrational_free_energy_meV_per_atom": {"50 K": 67, "100 K": 66, "200 K": 59, "298 K": 45, "600 K": -35, "1000 K": -197}, "vibrational_entropy_J_per_K_mol_atoms": {"50 K": 0.3, "100 K": 2.8, "200 K": 10.4, "298 K": 17.3, "600 K": 32.4, "1000 K": 44.6}, "isochoric_heat_capacity_J_per_K_mol_atoms": {"50 K": 1.2, "100 K": 6.8, "200 K": 15.2, "298 K": 19.3, "600 K": 23.2, "1000 K": 24.3}, "isochoric_specific_heat_at_298_K_J_per_g_K": 0.539, "mean_on_site_force_constant_N_per_m": {"Cr": 258, "Al": 129, "C": 270}, "rms_displacement_along_one_axis_at_298_K_Å": {"Cr": 0.055, "Al": 0.071, "C": 0.062}, "rms_displacement_along_one_axis_at_0_K_Å": {"Cr": 0.036, "Al": 0.049, "C": 0.051}, "rms_displacement_by_axis_at_298_K_Å": {"Cr": {"c": 0.055, "perpendicular to c": 0.055}, "Al": {"c": 0.063, "perpendicular to c": 0.074}, "C": {"c": 0.068, "perpendicular to c": 0.059}}}, "measured": ["Measured on Cr2AlC (P63/mmc): Debye temperature 644 K (polycrystal, from elastic constants, ultrasonic speeds of sound).", "Measured on Cr2AlC (211 MAX phase, P63/mmc): Debye temperature 644 K (from elastic constants).", "Measured on Cr2AlC (P63/mmc): heat capacity 84 J/(mol K), or 21 J/(K·mol of atoms) (ceramic, 298 K).", "Measured on Cr2AlC (P63/mmc): heat capacity 84 J/(mol K) (ceramic, 298 K)."], "structure": {"cell": {"a": 2.847, "c": 19.235}, "sites": [["Cr", "3a", 0, 0, 0], ["Cr", "3a", 0, 0, 0.2192], ["Al", "3a", 0, 0, 0.4424], ["C", "3a", 0, 0, 0.6099]], "relaxed_in": "r²SCAN", "starting_structure": "a calculated one from the Alexandria database"}, "ground_state": {"method": "r²SCAN", "program": "dft", "energy_above_hull_meV_per_atom": 18, "magnetic_order": "antiferromagnetic"}, "notes_on_the_results": {"notes": ["The zone's boundary is listed only where a wave doubles the cell. The softest mode there has 89% of its kinetic energy on Cr and 10% on C, and moves the atoms mostly perpendicular to c.", "The forces are those of its calculated antiferromagnetic order at 0 K.", "The remaining notes are on the crystal's structure and ground state.", "The crystal lies 18 meV per atom above another structure of this formula, one from the Materials Project in space group P6_3/mmc.", "In its magnetic order, a distortion strains the crystal by up to 0.8% and shifts atoms by up to 0.03 Å, which is averaged out in the structure that is given."]}, "run_times": {"this_property": ["r²SCAN single point, 141 runs (spin-polarised): from 27 s (8 atoms, 1,600 k-points) to 3.5 min (32 atoms, 400 k-points) on 16 vCPUs (AMD EPYC), summing to 4.1 h.", "phonopy, phonon spectrum and thermal properties from given force constants (4 atoms): 2 s on 4 vCPUs (Intel Xeon).", "phonopy, phonon density of states from given force constants (4 atoms): 1 s on 4 vCPUs (Intel Xeon).", "phonopy, phonon dispersion from given force constants (4 atoms): 1 s on 4 vCPUs (Intel Xeon).", "Together these used 66 vCPU-hours."]}}